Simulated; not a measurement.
{"formula": "Ni2(OH)3Cl", "space_group": "R-3m", "property": "relaxed structure and formation energy", "method": {"name": "r²SCAN+U (U = 2.4 eV on Ni)", "program": "dft", "known_error": "On oxides and halides with a U in our tests, it missed measured formation enthalpies by 0.03 eV per atom and volumes by 1% on average. Its competing phases and elements may have used any of our builds. Put on one zero, their energies agreed within 0.13 meV per atom in nine of ten, but about one magnetic run in fifty ended in another state."}, "notes": ["A learned potential took the relaxation's first steps, and DFT finished it. No distortion of lower symmetry was looked for, except any that an order of spins or orbitals brings, so the crystal may be unstable against one.", "The hull is built from a list of measured and predicted phases of these elements, in the same method. Most of those were relaxed by a learned potential and then loosely by DFT, which in a few left the potential's cell as it was.", "The energies of the metals with a U, and of O₂, F₂ and Cl₂, each have a shift that is fitted to measured formation enthalpies.", "The formation energy leaves out zero-point energy, which matters with so much hydrogen.", "A label such as Ni1 counts that element's sites, in the structure's order.", "The formation energy is relative to Ni's fitted energy, O₂'s fitted energy, H₂ molecules and Cl₂'s fitted energy.", "Our list of phases has no other structure of this formula, so none was compared.", "In our tests on oxides of divalent Mn or Ni, the gap in r²SCAN with a U was mostly too narrow, by up to 1.8 eV.", "r²SCAN+U can choose the wrong magnetic order, or give one to a crystal that really has none."], "caution": "Some of these results are doubtful; see the notes after them.", "structure": {"cell": {"a": 6.728, "c": 14.433}, "sites": [["Ni", "3a", 0, 0, 0], ["Ni", "9d", 0.5, 0, 0.5], ["O", "18h", 0.1312, 0.8688, 0.0972], ["H", "18h", 0.1274, 0.8726, 0.5978], ["Cl", "6c", 0, 0, 0.2787]], "relaxed_in": "r²SCAN+U (U = 2.4 eV on Ni)", "before_relaxation": {"source": "a guess, made by putting other elements into another crystal's structure, and relaxing or resizing it with learned potentials", "space_group": "R-3m", "cell": {"a": 6.718, "c": 14.198}, "sites": [["Ni", "3a", 0, 0, 0], ["Ni", "9d", 0.5, 0, 0.5], ["O", "18h", 0.1308, 0.8692, 0.0974], ["H", "18h", 0.1281, 0.8719, 0.5994], ["Cl", "6c", 0, 0, 0.28]]}}, "values": {"formation_energy_eV_per_atom": -1.179, "energy_above_hull_meV_per_atom": 0, "band_gap_eV": 2.9, "gap_is_direct": false, "least_direct_gap_eV": 3.62, "density_g_per_cm3": 3.59, "volume_Å3_per_atom": 10.48, "magnetic_order": "ferromagnetic", "kind_of_order_is_decided_in_this_method": false, "net_moment_μB_per_formula_unit": 4.0, "dimensions_of_bonding": 3, "is_polar": false, "nearest_neighbours_Å": {"O–H": 0.96, "Ni–O": 2.04, "H–Cl": 2.32}, "neighbours": {"Ni1": "6 O at 2.07 Å [NiO₆ octahedron, angles 79 to 101°]", "Ni2": "4 O at 2.04 Å and 2 Cl at 2.53 Å [NiO₄Cl₂ octahedron, angles 81 to 99°]", "O": "1 H at 0.96 Å and 3 Ni (2 at 2.04 and 1 at 2.07 Å)", "H": "1 O at 0.96 Å, facing 1 Cl at 2.32 Å (O–H···Cl 155°)", "Cl": "3 H at 2.32 Å (bonded to other atoms) and 3 Ni at 2.53 Å"}, "shortest_distances_of_other_pairs_Å": {"Ni–Ni": 3.09}, "lowest_mixture_of_other_formulas": [{"formula": "Ni(OH)2", "space_group": "Cm", "share_of_atoms": 0.556, "formation_energy_eV_per_atom": -1.166, "structure_is_from": "OQMD"}, {"formula": "Ni(OH)Cl", "space_group": "P2_1/c", "share_of_atoms": 0.444, "formation_energy_eV_per_atom": -1.167, "structure_is_by_analogy": true}], "energy_above_that_mixture_meV_per_atom": -13}, "notes_on_the_results": {"notes": ["Another state ties with parallel spins, which are shown by convention.", "Through its 6 O, Ni1 shares edges with 6 Ni. Through its 4 O and 2 Cl, Ni2 shares edges with 6 Ni.", "The relaxed crystal is itself among the listed phases, one built by analogy with a form of Cu₂O₃H₃Cl.", "The magnetic order is undecided, since the lowest states are too close to rank with confidence.", "The gap depends on the order: in r²SCAN+U and on the same k-points, another state, with opposed spins and no net moment, has a gap that is 0.19 eV wider.", "Occupations of the d shells' natural orbitals, out of 1 for each spin, with U = 2.4 eV on Ni: Ni1, majority 1.00 × 5 and minority 1.00 × 2, 0.99, 0.14 × 2; Ni2, majority 1.00 × 4, 0.99 and minority 1.00 × 3, 0.16, 0.11.", "The band gap runs from the top of the valence bands at Γ in the majority spin to the bottom of the conduction bands at the zone-boundary point k = (0, 0.5, 1) in the other. The least direct gap within one spin lies at Γ. Here k is in the reciprocal axes of the conventional cell."]}, "run_times": {"relaxation_and_ground_state": ["The learned potential PET-OMat, first guess at the structure, which DFT may not use (18 atoms): 8 s on 4 vCPUs (AMD EPYC).", "r²SCAN+U single point, 11 runs: from 10 s (18 atoms, 50 k-points, light settings) to 1.7 min (18 atoms, 4×4×4 k-mesh, spin-polarised) on 4 vCPUs (Intel Xeon), summing to 6.0 min.", "r²SCAN+U single point, 8 runs (spin-polarised): from 9 s (18 atoms, 6×6×6 k-mesh) to 81 s (36 atoms, 108 k-points) on 16 vCPUs, summing to 3.2 min.", "r²SCAN+U search for the lowest filling of the orbitals (18 atoms, 16 k-points, spin-polarised, light settings): 38 s on 4 vCPUs (Intel Xeon).", "r²SCAN+U relaxation (18 atoms, 4×4×4 k-mesh, spin-polarised, 7 steps): 8 s on 16 vCPUs (AMD EPYC).", "r²SCAN+U single point with band energies, 2 runs (18 atoms, 6×6×6 k-mesh, spin-polarised): 12 s (bands at 16 k-points) and 23 s (bands at 61 k-points) on 16 vCPUs (Intel Xeon).", "Together these used 89 vCPU-minutes."]}}